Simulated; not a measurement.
{"material": "amorphous Al₄₈Hf₃₃Ti₁₉ oxide", "nominal_atomic_percent": {"Al": 17.39, "Hf": 11.96, "O": 63.77, "Ti": 6.88}, "how_its_cells_were_made": "The learned potential PET-MAD-S 1.6 cooled 6 melts of about 101 atoms (starting temperature 3800 to 4500 K) at 84 to 99 K/ps, with its pressure corrected to DFT's, to 45% of their starting temperature, and then to 300 K in a few ps. VASP, in r²SCAN+rVV10 without spin, then relaxed each glass's atoms and volume at 0 K. Springs kept the hot anions from pairing. So fast a quench leaves more disorder than a real glass has, and the composition may really crystallise or unmix.", "cells": 6, "density": {"method": "The volume that VASP's r²SCAN+rVV10 gave after the learned potential's quench.", "known_error": "It was 4% from the measured density (root mean square) in 45 oxide glasses and dense films.", "g_per_cm3": 5.7}, "thermal_conductivity": {"method": "Calculated by the harmonic theory of Allen and Feldman, in r²SCAN+rVV10 without spin, by our plane-wave PAW DFT code. That relaxed each cell's atoms again at its volume, to 0.003 eV/Å, and found its force constants by perturbation theory, at 500 eV and Γ. They were interpolated to 4×4×4 wavevectors, with the long-ranged forces of the Born charges. A mode's diffusivity sums its couplings to the others by the heat flux, and we gave that sum's delta function a Gaussian's standard deviation of 1.3 to 1.4 meV, which is four spacings of the lower half of the modes. The modes have Bose–Einstein statistics, and the structure is frozen at every temperature. Anharmonicity, the long free paths of sound waves, any electrons' heat and a film's interfaces are left out.", "known_error": "It usually reads low, and it failed its check on films. For about 55 bulk oxide glasses at room temperature, it gave a median 0.8 of the measured value, and 0.65 to 1.1 for eight in ten. About a quarter of those were measured as diffusivities, which we multiplied by our own heat capacities. For 19 oxide and nitride films the median was 0.8 too, but that range was 0.5 to 1.6, and it predicted the changes between one laboratory's films no better than assuming none. In–Zn and In–Ga–Zn oxides read 0.45 to 0.75, and no oxide of Hf or Zr could be checked. Other temperatures are nearly unchecked, and the cold values can be much lower still, as Si₃N₄'s was at 100 K.", "numerical_tests": "In tests on three to fourteen oxide cells each, other k-points, a higher cutoff or HSE06 moved the value at 300 K by under 2%. Twice the atoms moved Al₂O₃'s by 2%, and SiO₂'s by −1 ± 8%. VASP's force constants, with our own sum, agreed within 3% in two cells.", "at_300_k_w_per_m_k": 0.962, "its_standard_error_over_the_cells": 0.02, "by_cell_at_300_k_w_per_m_k": {"1": 0.889, "2": 1.06, "3": 0.978, "4": 0.92, "5": 0.964, "6": 0.958}, "thermal_diffusivity_at_300_k_mm2_per_s": 0.382, "by_temperature_w_per_m_k": {"100 K": 0.387, "150 K": 0.59, "200 K": 0.751, "250 K": 0.872, "300 K": 0.962, "400 K": 1.08, "500 K": 1.15, "600 K": 1.19}}, "minimum_thermal_conductivity": {"method": "Cahill and Pohl's formula, for comparison, with the speeds of sound from Voigt's averages of VASP's r²SCAN+rVV10 elastic constants. For those a learned potential proposed how the ions follow a strain.", "known_error": "For about 75 oxides and nitrides, the value at 300 K was a median 1.0 times the measured one, and 0.7 to 1.6 for eight in ten. Such cells' Young's moduli average about a fifth under the measured ones, so the speeds are probably a tenth low.", "longitudinal_and_transverse_speeds_km_per_s": [5.93, 3.15], "at_300_k_w_per_m_k": 1.1, "at_high_temperature_w_per_m_k": 1.3}, "thermodynamics": {"method": "Our harmonic sums over the same r²SCAN+rVV10 modes of our DFT code, at constant volume.", "known_error": "They weren't checked against measurements. They leave out anharmonicity, expansion, the glass transition and the configurational entropy.", "heat_capacity_j_per_g_k": {"100 K": 0.154, "150 K": 0.249, "200 K": 0.33, "250 K": 0.393, "300 K": 0.442, "400 K": 0.507, "500 K": 0.545, "600 K": 0.569}, "vibrational_entropy_at_300_k_j_per_k_and_mole_of_atoms": 16.4, "zero_point_energy_mev_per_atom": 79.7}, "vibrations": {"method": "Our sums over the same harmonic r²SCAN+rVV10 modes and Allen–Feldman diffusivities of our DFT code, with the cells pooled. A participation ratio is 1 where all atoms share a mode's energy equally.", "known_error": "They weren't checked against measurements. In four cells of various glasses, VASP's wavenumbers agreed within about 5 cm⁻¹ (root mean square). So small a cell describes the lowest band poorly, and overstates a localised mode's participation ratio.", "columns": ["per cent of the modes", "their mean diffusivity in mm²/s", "per cent of the conductivity at 300 K", "their mean participation ratio at Γ", "per cent of the infrared intensity at Γ, by the Born charges of every cell"], "by_wavenumber_per_cm": {"0 to 100": [5.9, 0.622, 13.6, 0.16, 0.6], "100 to 200": [13.8, 0.388, 19.2, 0.3, 3.6], "200 to 300": [15.0, 0.399, 19.8, 0.45, 9.5], "300 to 400": [14.8, 0.391, 17.3, 0.44, 14.8], "400 to 500": [13.4, 0.352, 12.2, 0.4, 18.3], "500 to 600": [11.9, 0.308, 8.0, 0.37, 18.6], "600 to 700": [9.3, 0.285, 4.7, 0.31, 17.2], "700 to 800": [8.1, 0.28, 3.2, 0.26, 9.3], "800 to 900": [6.1, 0.257, 1.7, 0.18, 6.1], "900 to 1000": [1.7, 0.133, 0.2, 0.05, 1.9], "1000 to 1100": [0.1, 0.054, 0.0, 0.02, 0.1]}}, "dielectric_response": {"method": "Perturbation theory in r²SCAN+rVV10 by our DFT code, on a shifted 2×2×2 mesh, with the ions' part from the harmonic modes at Γ. One soft mode can dominate that part in a cell, so these are medians over every cell.", "known_error": "These weren't themselves checked against measurements. In 356 oxide cells both constants were a median 2% above those of a method in VASP, whose static constant erred by about 25% against measured oxides. That one was 1.6 to 1.8 times too high for five of nine films with much La or Zr, and only 0.4 to 0.6 of the four highest measured constants, those of Nb₂O₅, SrTa₂O₆, LaLuO₃ and a bismuth borate.", "electronic_dielectric_constant": 3.89, "static_dielectric_constant": 15.6, "mean_born_charges_e": {"Al": 3.03, "Hf": 4.85, "O": -2.22, "Ti": 4.48}}, "run_times": ["r²SCAN+rVV10 relaxation, perturbation theory with a field and Allen–Feldman sums in our DFT code, 6 runs (97 to 102 atoms): 497 to 631 s each on 16 vCPUs (AMD EPYC)."]}